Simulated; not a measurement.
{"series": "dissociative adsorption, as the strain changes (reaction: SiH₂Cl₂(g) → SiHCl₂* + H*; crystal: Ge; face: (001)-2×1; cover of the other sites: none; at the two atoms of one dimer (bare Ge and bare Ge))", "what_changes": "the strain", "about": "These values are gathered from the members' own records, and the series may have further members that aren't given here. A pair of members is compared in the methods that have both. The methods disagree on it if two put it in opposite orders, each by more than any stated margin, and it's otherwise too close to tell if one is within that margin. Signs are counted likewise. A percentage is null where the mean size is within the margin. Agreement between methods doesn't show that they're right.", "quantities": [{"quantity": "the barrier from the lowest earlier minimum on the surface to the saddle, in eV", "methods_and_checks": ["Plane-wave PAW DFT on slabs in the DFT code, with no zero-point terms. A learned potential proposed the structures, r²SCAN+rVV10 converged them, and any other method is a single point on those. This sort of step missed our check against measurements. Against 3 measured activation energies of hydrides' and HCl's sticking on Si(001) and Ge(001), with zero-point terms added and the lowest of our mechanisms for each, r²SCAN+rVV10 was off by 0.33 eV on average (98% of their mean size), and too low in each. On the same structures the error was 0.26 eV (77%) in HSE06-D3(BJ), 0.21 eV (62%) in rev-vdW-DF2, 0.19 eV (57%) in RPBE. An apparent activation energy of sticking is only a rough measure of the saddle's energy from the gas. RPBE has no dispersion term, so can put a state that dispersion binds, as it does a large adsorbed molecule, far too high. The methods' agreement is therefore also counted without it."], "members": [{"member": "strained by −3.0% in its plane", "r²SCAN+rVV10": 0.58, "HSE06-D3(BJ)": 0.65, "rev-vdW-DF2": 0.66, "RPBE": 0.64}, {"member": "strained by −1.5% in its plane", "r²SCAN+rVV10": 0.52, "HSE06-D3(BJ)": 0.61, "rev-vdW-DF2": 0.64, "RPBE": 0.56}, {"member": "none", "r²SCAN+rVV10": 0.49, "HSE06-D3(BJ)": 0.58, "rev-vdW-DF2": 0.61, "RPBE": 0.58}, {"member": "strained by +1.5% in its plane", "note": "Its own record says why its value may be off, so it's left out here."}], "agreement": {"margin": 0.03, "all methods but RPBE": {"on_each_member's_sign": {"agree": 3, "disagree": 0}, "on_each_pair's_order": {"agree": 1, "disagree": 0, "too_close_to_tell": 2}}, "all methods": {"on_each_member's_sign": {"agree": 3, "disagree": 0}, "on_each_pair's_order": {"agree": 1, "disagree": 0, "too_close_to_tell": 2}}, "HSE06-D3(BJ) against r²SCAN+rVV10": {"on_each_member's_sign": {"agree": 3, "disagree": 0}, "on_each_pair's_order": {"agree": 2, "disagree": 0, "too_close_to_tell": 1}, "mean_difference": 0.0833, "mean_absolute_difference_as_percent_of_the_mean_size": 15.7, "mean_absolute_difference_in_changes_between_members_as_percent_of_their_mean_size": 22.2}, "rev-vdW-DF2 against r²SCAN+rVV10": {"on_each_member's_sign": {"agree": 3, "disagree": 0}, "on_each_pair's_order": {"agree": 1, "disagree": 0, "too_close_to_tell": 2}, "mean_difference": 0.107, "mean_absolute_difference_as_percent_of_the_mean_size": 20.1, "mean_absolute_difference_in_changes_between_members_as_percent_of_their_mean_size": 44.4}, "RPBE against r²SCAN+rVV10": {"on_each_member's_sign": {"agree": 3, "disagree": 0}, "on_each_pair's_order": {"agree": 2, "disagree": 0, "too_close_to_tell": 1}, "mean_difference": 0.0633, "mean_absolute_difference_as_percent_of_the_mean_size": 11.9, "mean_absolute_difference_in_changes_between_members_as_percent_of_their_mean_size": 55.6}}}, {"quantity": "the largest rise on the whole way from the reactants to the products, any desorption included, in eV", "methods_and_checks": ["Plane-wave PAW DFT on slabs in the DFT code, with no zero-point terms. A learned potential proposed the structures, r²SCAN+rVV10 converged them, and any other method is a single point on those. This sort of step missed our check against measurements. Against 3 measured activation energies of hydrides' and HCl's sticking on Si(001) and Ge(001), with zero-point terms added and the lowest of our mechanisms for each, r²SCAN+rVV10 was off by 0.33 eV on average (98% of their mean size), and too low in each. On the same structures the error was 0.26 eV (77%) in HSE06-D3(BJ), 0.21 eV (62%) in rev-vdW-DF2, 0.19 eV (57%) in RPBE. An apparent activation energy of sticking is only a rough measure of the saddle's energy from the gas. RPBE has no dispersion term, so can put a state that dispersion binds, as it does a large adsorbed molecule, far too high. The methods' agreement is therefore also counted without it."], "members": [{"member": "strained by −3.0% in its plane", "r²SCAN+rVV10": 0.58, "HSE06-D3(BJ)": 0.65, "rev-vdW-DF2": 0.66, "RPBE": 0.88}, {"member": "strained by −1.5% in its plane", "r²SCAN+rVV10": 0.52, "HSE06-D3(BJ)": 0.61, "rev-vdW-DF2": 0.64, "RPBE": 0.8}, {"member": "none", "r²SCAN+rVV10": 0.49, "HSE06-D3(BJ)": 0.58, "rev-vdW-DF2": 0.61, "RPBE": 0.73}, {"member": "strained by +1.5% in its plane", "note": "Its own record says why its value may be off, so it's left out here."}], "agreement": {"margin": 0.03, "all methods but RPBE": {"on_each_member's_sign": {"agree": 3, "disagree": 0}, "on_each_pair's_order": {"agree": 1, "disagree": 0, "too_close_to_tell": 2}}, "all methods": {"on_each_member's_sign": {"agree": 3, "disagree": 0}, "on_each_pair's_order": {"agree": 1, "disagree": 0, "too_close_to_tell": 2}}, "HSE06-D3(BJ) against r²SCAN+rVV10": {"on_each_member's_sign": {"agree": 3, "disagree": 0}, "on_each_pair's_order": {"agree": 2, "disagree": 0, "too_close_to_tell": 1}, "mean_difference": 0.0833, "mean_absolute_difference_as_percent_of_the_mean_size": 15.7, "mean_absolute_difference_in_changes_between_members_as_percent_of_their_mean_size": 22.2}, "rev-vdW-DF2 against r²SCAN+rVV10": {"on_each_member's_sign": {"agree": 3, "disagree": 0}, "on_each_pair's_order": {"agree": 1, "disagree": 0, "too_close_to_tell": 2}, "mean_difference": 0.107, "mean_absolute_difference_as_percent_of_the_mean_size": 20.1, "mean_absolute_difference_in_changes_between_members_as_percent_of_their_mean_size": 44.4}, "RPBE against r²SCAN+rVV10": {"on_each_member's_sign": {"agree": 3, "disagree": 0}, "on_each_pair's_order": {"agree": 2, "disagree": 0, "too_close_to_tell": 1}, "mean_difference": 0.273, "mean_absolute_difference_as_percent_of_the_mean_size": 51.6, "mean_absolute_difference_in_changes_between_members_as_percent_of_their_mean_size": 66.7}}}, {"quantity": "the saddle's energy from the gas, in eV", "methods_and_checks": ["Plane-wave PAW DFT on slabs in the DFT code, with no zero-point terms. A learned potential proposed the structures, r²SCAN+rVV10 converged them, and any other method is a single point on those. This sort of step missed our check against measurements. Against 3 measured activation energies of hydrides' and HCl's sticking on Si(001) and Ge(001), with zero-point terms added and the lowest of our mechanisms for each, r²SCAN+rVV10 was off by 0.33 eV on average (98% of their mean size), and too low in each. On the same structures the error was 0.26 eV (77%) in HSE06-D3(BJ), 0.21 eV (62%) in rev-vdW-DF2, 0.19 eV (57%) in RPBE. An apparent activation energy of sticking is only a rough measure of the saddle's energy from the gas. RPBE has no dispersion term, so can put a state that dispersion binds, as it does a large adsorbed molecule, far too high. The methods' agreement is therefore also counted without it."], "members": [{"member": "strained by −3.0% in its plane", "r²SCAN+rVV10": 0.14, "HSE06-D3(BJ)": 0.06, "rev-vdW-DF2": 0.27, "RPBE": 0.88}, {"member": "strained by −1.5% in its plane", "r²SCAN+rVV10": 0.09, "HSE06-D3(BJ)": 0.02, "rev-vdW-DF2": 0.26, "RPBE": 0.8}, {"member": "none", "r²SCAN+rVV10": 0.05, "HSE06-D3(BJ)": -0.01, "rev-vdW-DF2": 0.21, "RPBE": 0.73}, {"member": "strained by +1.5% in its plane", "note": "Its own record lists a doubt.", "r²SCAN+rVV10": 0.01, "HSE06-D3(BJ)": -0.04, "rev-vdW-DF2": 0.17, "RPBE": 0.68}], "agreement": {"margin": 0.03, "all methods but RPBE": {"on_each_member's_sign": {"agree": 1, "disagree": 1, "too_close_to_tell": 2}, "on_each_pair's_order": {"agree": 3, "disagree": 0, "too_close_to_tell": 3}}, "all methods": {"on_each_member's_sign": {"agree": 1, "disagree": 1, "too_close_to_tell": 2}, "on_each_pair's_order": {"agree": 3, "disagree": 0, "too_close_to_tell": 3}}, "HSE06-D3(BJ) against r²SCAN+rVV10": {"on_each_member's_sign": {"agree": 1, "disagree": 0, "too_close_to_tell": 3}, "on_each_pair's_order": {"agree": 4, "disagree": 0, "too_close_to_tell": 2}, "mean_difference": -0.065, "mean_absolute_difference_as_percent_of_the_mean_size": 89.7, "mean_absolute_difference_in_changes_between_members_as_percent_of_their_mean_size": 23.3}, "rev-vdW-DF2 against r²SCAN+rVV10": {"on_each_member's_sign": {"agree": 3, "disagree": 0, "too_close_to_tell": 1}, "on_each_pair's_order": {"agree": 5, "disagree": 0, "too_close_to_tell": 1}, "mean_difference": 0.155, "mean_absolute_difference_as_percent_of_the_mean_size": 213.8, "mean_absolute_difference_in_changes_between_members_as_percent_of_their_mean_size": 27.9}, "RPBE against r²SCAN+rVV10": {"on_each_member's_sign": {"agree": 3, "disagree": 0, "too_close_to_tell": 1}, "on_each_pair's_order": {"agree": 6, "disagree": 0}, "mean_difference": 0.7, "mean_absolute_difference_as_percent_of_the_mean_size": 965.5, "mean_absolute_difference_in_changes_between_members_as_percent_of_their_mean_size": 55.8}}}, {"quantity": "the adsorption energy, in eV", "methods_and_checks": ["Plane-wave PAW DFT on slabs in the DFT code, with no zero-point terms. A learned potential proposed the structures, r²SCAN+rVV10 converged them, and any other method is a single point on those. This sort of step missed our check against measurements. Against 3 measured activation energies of hydrides' and HCl's sticking on Si(001) and Ge(001), with zero-point terms added and the lowest of our mechanisms for each, r²SCAN+rVV10 was off by 0.33 eV on average (98% of their mean size), and too low in each. On the same structures the error was 0.26 eV (77%) in HSE06-D3(BJ), 0.21 eV (62%) in rev-vdW-DF2, 0.19 eV (57%) in RPBE. An apparent activation energy of sticking is only a rough measure of the saddle's energy from the gas. RPBE has no dispersion term, so can put a state that dispersion binds, as it does a large adsorbed molecule, far too high. The methods' agreement is therefore also counted without it."], "members": [{"member": "strained by −3.0% in its plane", "r²SCAN+rVV10": -0.43, "HSE06-D3(BJ)": -0.59, "rev-vdW-DF2": -0.38, "RPBE": 0.24}, {"member": "strained by −1.5% in its plane", "r²SCAN+rVV10": -0.43, "HSE06-D3(BJ)": -0.59, "rev-vdW-DF2": -0.38, "RPBE": 0.24}, {"member": "none", "r²SCAN+rVV10": -0.44, "HSE06-D3(BJ)": -0.59, "rev-vdW-DF2": -0.4, "RPBE": 0.15}, {"member": "strained by +1.5% in its plane", "note": "Its own record lists a doubt.", "r²SCAN+rVV10": -0.55, "HSE06-D3(BJ)": -0.72, "rev-vdW-DF2": -0.46, "RPBE": 0.35}], "agreement": {"margin": 0.03, "all methods but RPBE": {"on_each_member's_sign": {"agree": 4, "disagree": 0}, "on_each_pair's_order": {"agree": 3, "disagree": 0, "too_close_to_tell": 3}}, "all methods": {"on_each_member's_sign": {"agree": 0, "disagree": 4}, "on_each_pair's_order": {"agree": 0, "disagree": 3, "too_close_to_tell": 3}}, "HSE06-D3(BJ) against r²SCAN+rVV10": {"on_each_member's_sign": {"agree": 4, "disagree": 0}, "on_each_pair's_order": {"agree": 3, "disagree": 0, "too_close_to_tell": 3}, "mean_difference": -0.16, "mean_absolute_difference_as_percent_of_the_mean_size": 34.6, "mean_absolute_difference_in_changes_between_members_as_percent_of_their_mean_size": 16.2}, "rev-vdW-DF2 against r²SCAN+rVV10": {"on_each_member's_sign": {"agree": 4, "disagree": 0}, "on_each_pair's_order": {"agree": 3, "disagree": 0, "too_close_to_tell": 3}, "mean_difference": 0.0575, "mean_absolute_difference_as_percent_of_the_mean_size": 12.4, "mean_absolute_difference_in_changes_between_members_as_percent_of_their_mean_size": 40.5}, "RPBE against r²SCAN+rVV10": {"on_each_member's_sign": {"agree": 0, "disagree": 4}, "on_each_pair's_order": {"agree": 0, "disagree": 3, "too_close_to_tell": 3}, "mean_difference": 0.708, "mean_absolute_difference_as_percent_of_the_mean_size": 153.0, "mean_absolute_difference_in_changes_between_members_as_percent_of_their_mean_size": 251.4}}}, {"quantity": "the reaction energy, in eV", "methods_and_checks": ["Plane-wave PAW DFT on slabs in the DFT code, with no zero-point terms. A learned potential proposed the structures, r²SCAN+rVV10 converged them, and any other method is a single point on those. This sort of step missed our check against measurements. Against 3 measured activation energies of hydrides' and HCl's sticking on Si(001) and Ge(001), with zero-point terms added and the lowest of our mechanisms for each, r²SCAN+rVV10 was off by 0.33 eV on average (98% of their mean size), and too low in each. On the same structures the error was 0.26 eV (77%) in HSE06-D3(BJ), 0.21 eV (62%) in rev-vdW-DF2, 0.19 eV (57%) in RPBE. An apparent activation energy of sticking is only a rough measure of the saddle's energy from the gas. RPBE has no dispersion term, so can put a state that dispersion binds, as it does a large adsorbed molecule, far too high. The methods' agreement is therefore also counted without it."], "members": [{"member": "strained by −3.0% in its plane", "r²SCAN+rVV10": -1.75, "HSE06-D3(BJ)": -1.91, "rev-vdW-DF2": -1.37, "RPBE": -0.7}, {"member": "strained by −1.5% in its plane", "note": "In RPBE another of its products lies lower.", "r²SCAN+rVV10": -1.76, "HSE06-D3(BJ)": -1.9, "rev-vdW-DF2": -1.39, "RPBE": -0.74}, {"member": "none", "note": "In RPBE another of its products lies lower.", "r²SCAN+rVV10": -1.76, "HSE06-D3(BJ)": -1.89, "rev-vdW-DF2": -1.39, "RPBE": -0.77}, {"member": "strained by +1.5% in its plane", "note": "Its own record lists a doubt. In RPBE another of its products lies lower.", "r²SCAN+rVV10": -1.77, "HSE06-D3(BJ)": -1.89, "rev-vdW-DF2": -1.4, "RPBE": -0.78}], "agreement": {"margin": 0.03, "all methods but RPBE": {"on_each_member's_sign": {"agree": 4, "disagree": 0}, "on_each_pair's_order": {"agree": 0, "disagree": 0, "too_close_to_tell": 6}}, "all methods": {"on_each_member's_sign": {"agree": 4, "disagree": 0}, "on_each_pair's_order": {"agree": 0, "disagree": 0, "too_close_to_tell": 6}}, "HSE06-D3(BJ) against r²SCAN+rVV10": {"on_each_member's_sign": {"agree": 4, "disagree": 0}, "on_each_pair's_order": {"agree": 0, "disagree": 0, "too_close_to_tell": 6}, "mean_difference": -0.137, "mean_absolute_difference_as_percent_of_the_mean_size": 7.8, "mean_absolute_difference_in_changes_between_members_as_percent_of_their_mean_size": null}, "rev-vdW-DF2 against r²SCAN+rVV10": {"on_each_member's_sign": {"agree": 4, "disagree": 0}, "on_each_pair's_order": {"agree": 0, "disagree": 0, "too_close_to_tell": 6}, "mean_difference": 0.373, "mean_absolute_difference_as_percent_of_the_mean_size": 21.2, "mean_absolute_difference_in_changes_between_members_as_percent_of_their_mean_size": null}, "RPBE against r²SCAN+rVV10": {"on_each_member's_sign": {"agree": 4, "disagree": 0}, "on_each_pair's_order": {"agree": 0, "disagree": 0, "too_close_to_tell": 6}, "mean_difference": 1.01, "mean_absolute_difference_as_percent_of_the_mean_size": 57.5, "mean_absolute_difference_in_changes_between_members_as_percent_of_their_mean_size": null}}}]}